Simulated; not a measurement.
{"formula": "SrCa3Ge2", "space_group": "Pmc2_1", "property": "Seebeck coefficient against doping and temperature", "of": {"carriers": "electrons"}, "method": {"name": "Boltzmann equation at a constant relaxation time, on HSE06's bands with spin–orbit coupling, as our own script fitted them to its levels and r²SCAN's", "program": "The DFT code and BoltzTraP2 26.3.1", "known_error": "In our tests on 16 doped crystals with gaps under 1 eV in r²SCAN, it missed 66 measured coefficients by 20 μV/K in the median, and nine in ten by under 70. Our checks add no k-points between the lines that a note describes, so a value can occasionally be off by several times what they show, above all where many bands cross near an edge, as in a supercell."}, "notes": ["Each mass is that of one parabolic band with as many electrons and the same conductivity or Seebeck coefficient. Those are of the electrons alone, and count the undoped crystal's own among them.", "The values without an axis are for grains of all orientations side by side.", "While one sign of carrier conducts, the coefficient depends on how the relaxation time changes with energy, and not on its length. The second set of values has scattering in proportion to the density of states, which in doped crystals missed measurements by more, nearly always falling short, and sometimes had the wrong sign.", "Doping only moves the Fermi level in the static crystal's bands, which is crude at 10²¹ per cm³. Phonon drag and polarons are left out, and whether the crystal can be so doped or so heated isn't calculated."], "caution": "Some of these results are doubtful; see the notes after them.", "values": {"net_doping_per_cm3": [1e+18, 1e+19, 1e+20, 1e+21], "seebeck_coefficient_microvolt_per_K": {"300 K": [-352, -168, -64, -41], "600 K": [-463, -273, -136, -77], "900 K": [-460, -365, -204, -106]}, "seebeck_coefficient_with_scattering_by_density_of_states_microvolt_per_K": {"300 K": [-302, -122, 6, -11], "600 K": [-387, -194, -30, 2], "900 K": [-415, -254, -77, 6]}, "seebeck_coefficient_by_axis_microvolt_per_K": {"a": {"300 K": [-350, -167, -56, -35], "600 K": [-455, -264, -121, -67], "900 K": [-504, -348, -185, -95]}, "b": {"300 K": [-354, -172, -85, -39], "600 K": [-485, -296, -166, -78], "900 K": [-539, -398, -234, -113]}, "c": {"300 K": [-356, -172, -71, -54], "600 K": [-476, -288, -159, -95], "900 K": [-260, -390, -236, -122]}}, "conductivity_over_relaxation_time_1e18_per_ohm_m_s": {"300 K": [0.11, 1.0, 8.2, 40], "600 K": [0.092, 0.9, 7.2, 39], "900 K": [0.091, 0.71, 6.0, 37]}, "conductivity_over_relaxation_time_by_axis_1e18_per_ohm_m_s": {"a": {"300 K": [0.23, 2.2, 16, 62], "600 K": [0.19, 1.8, 14, 60], "900 K": [0.17, 1.4, 11, 57]}, "b": {"300 K": [0.048, 0.47, 4.4, 31], "600 K": [0.045, 0.45, 4.2, 30], "900 K": [0.049, 0.4, 3.7, 28]}, "c": {"300 K": [0.046, 0.45, 3.8, 28], "600 K": [0.042, 0.41, 3.6, 28], "900 K": [0.056, 0.36, 3.3, 26]}}, "undoped_seebeck_coefficient_microvolt_per_K": {"600 K": -252, "900 K": -229}, "undoped_seebeck_coefficient_with_scattering_by_density_of_states_microvolt_per_K": {"600 K": -587, "900 K": -400}, "undoped_seebeck_coefficient_by_axis_microvolt_per_K": {"a": {"600 K": -688, "900 K": -469}, "b": {"600 K": -526, "900 K": -448}, "c": {"600 K": 438, "900 K": 223}}, "undoped_conductivity_over_relaxation_time_1e18_per_ohm_m_s": {"600 K": 0.002, "900 K": 0.049}, "undoped_conductivity_over_relaxation_time_by_axis_1e18_per_ohm_m_s": {"a": {"600 K": 0.0029, "900 K": 0.074}, "b": {"600 K": 0.00078, "900 K": 0.023}, "c": {"600 K": 0.0022, "900 K": 0.05}}, "undoped_carriers_of_each_sign_per_cm3": {"600 K": 1.4e+16, "900 K": 4.8e+17}, "fermi_level_above_the_conduction_band_bottom_eV": {"300 K": [-0.04, 0.03, 0.19, 0.41], "600 K": [-0.14, -0.02, 0.16, 0.4], "900 K": [-0.27, -0.11, 0.1, 0.37]}, "conductivity_mass_in_electron_masses": {"300 K": [0.26, 0.27, 0.34, 0.7], "600 K": [0.31, 0.31, 0.39, 0.72], "900 K": [0.39, 0.4, 0.47, 0.76]}, "seebeck_mass_in_electron_masses": {"300 K": [0.33, 0.34, 0.47, 1.4], "600 K": [0.4, 0.41, 0.57, 1.3], "900 K": [0.56, 0.57, 0.72, 1.3]}, "highest_power_factor_over_relaxation_time_1e10_W_per_m_K2_s": {"300 K": null, "600 K": 23, "900 K": 41}, "doping_at_that_power_factor_per_cm3": {"300 K": null, "600 K": 9e+20, "900 K": 9e+20}, "seebeck_coefficient_at_that_power_factor_microvolt_per_K": {"300 K": null, "600 K": -79, "900 K": -111}, "with_a_coefficient_of_at_least_100_microvolt_per_K": {"highest_power_factor_over_relaxation_time_1e10_W_per_m_K2_s": {"300 K": 3.0, "600 K": 21}, "doping_at_that_power_factor_per_cm3": {"300 K": 2e+19, "600 K": 4e+20}, "seebeck_coefficient_at_that_power_factor_microvolt_per_K": {"300 K": -132, "600 K": -100}}, "gap_of_these_bands_eV": 0.81}, "structure": {"cell": {"a": 4.894, "b": 9.051, "c": 7.909}, "sites": [["Sr", "2a", 0, 0.071, 0], ["Ca", "2a", 0, 0.33, 0.3693], ["Ca", "2b", 0.5, 0.1798, 0.6684], ["Ca", "2b", 0.5, 0.4262, 0.0429], ["Ge", "2a", 0, 0.3563, 0.7557], ["Ge", "2b", 0.5, 0.1489, 0.2795]], "relaxed_in": "r²SCAN", "starting_structure": "a calculated one from the Alexandria database"}, "ground_state": {"method": "r²SCAN", "program": "dft", "energy_above_hull_meV_per_atom": 6, "magnetic_order": "none"}, "notes_on_the_results": {"notes": ["The bands are r²SCAN's, corrected by a fit to HSE06's own levels at 38 k-points. Near the edges the fit misses a point that is left out of it by about 8 meV, on average.", "The bands have a gap of 0.81 eV, against a gap of 0.69 eV in r²SCAN with spin–orbit coupling. HSE06 was made self-consistent on a thin k-mesh, which can widen a narrow gap by about 0.05 eV.", "Within 0.3 eV of their bottom, the conduction bands have minima at Γ (one valley), at the zone-boundary point k = (0.5, 0.5, 0) (one valley, 0.21 eV higher) and at a point near k = (0.4, 0, 0) (2 valleys, 0.29 eV higher). Here k is in the reciprocal axes of the conventional cell. Valleys with a barrier of under 15 meV between them count as one. Where two bands cross, the interpolation can make the crossing look like a valley.", "The sums count the calculated bands' states within 1.2 eV of the band edges, with BoltzTraP2's limit on the Fermi function's argument (fd._FD_XMAX) set to 60. For the second set, our script finds the mean squared velocity at each energy in bins of 0.005 meV, on up to eight randomly shifted k-meshes.", "BoltzTraP2 interpolated the bands from 717 k-points that symmetry leaves distinct, and misses further points near the edges by about 1 meV. The crystal's lattice planes lie up to 9.1 Å apart, so each k-point near a band edge was put on a line of 12 across the zone, at right angles to those planes. As a check, the sums were repeated with lines of half as many, and with a Fourier series that is smoother from one line to the next, each time with other random shifts. That changes the given tables of Seebeck coefficients and conductivities by 4% or less, with a coefficient's size taken as at least 86 μV/K and at most 500. Any that it changes by over 5%, or doesn't give, is null, as is an axis's coefficient wherever its conductivity is. So is any mass or power factor that rests on one, or itself changes by over 10%, or whose best doping isn't settled.", "The undoped crystal's own electrons and holes change the coefficient by 10 μV/K or more up to 10¹⁸ per cm³ at 900 K, and the second set's often at heavier doping and lower temperature too. Those values hang on the gap, and on giving electrons and holes the same relaxation time.", "The undoped values hang on the gap, and the coefficient above all on the assumption that electrons and holes have the same relaxation time. At 600 K they hold only for a perfect crystal, since a real one's defects can outnumber so few carriers. At 300 K so few carriers cross the gap that they aren't given.", "The highest power factor is sought among the dopings of 10¹⁷ to 10²¹ per cm³ that give the coefficient the carriers' own sign, and leave the Fermi level within 0.5 eV of the gap. At 600 K its coefficient is under 100 μV/K in size, so the carriers' own conduction of heat would leave a poor thermoelectric.", "The remaining notes are on the crystal's structure and ground state.", "At its size, the gap in r²SCAN is typically 20 to 40% too narrow, by our tests, and can be under half the real one."]}, "run_times": {"this_property": ["r²SCAN+SOC single point with band energies, 7 runs (12 atoms, 48 k-points): from 18 s (bands at 8 k-points) to 65 s (bands at 84 k-points) on 16 vCPUs, summing to 4.8 min.", "Gaussian-process model of a hybrid's correction to the bands, 3 runs: 1 to 3 s each on 4 vCPUs (AMD EPYC), summing to 6 s.", "HSE06+SOC single point with band energies, 3 runs (12 atoms, 18 k-points, light settings): from 92 s (bands at 9 k-points) to 2.1 min (bands at 12 k-points) on 32 vCPUs (AMD EPYC), summing to 5.4 min.", "r²SCAN+SOC single point with band energies, 5 runs (12 atoms, 48 k-points): from 2.6 min to 8.7 min (both of those: bands at 94 k-points) on 16 vCPUs (Intel Xeon), summing to 22 min.", "BoltzTraP2, band interpolation and Boltzmann transport, 3 runs (12 atoms, 34 bands): from 30 s to 46 s (both of those: 717 irreducible k-points) on 4 vCPUs (AMD EPYC), summing to 2.0 min.", "BoltzTraP2, band interpolation and search for valleys (12 atoms, 34 bands, 251 irreducible k-points): 10 s on 4 vCPUs (AMD EPYC).", "Together these used 10 vCPU-hours."]}}